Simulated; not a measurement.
{"formula": "Sr7Sn(BO3)6", "space_group": "R-3", "property": "refractive index and optical absorption", "method": {"name": "r²SCAN by independent particles, moved to HSE06's gap, without excitons, local fields, phonons or spin–orbit coupling", "program": "dft", "known_error": "In our tests on 54 crystals with direct gaps over 1.2 eV, it missed the refractive index measured below the gap by 3% on average, while Abbe numbers were about a quarter too high, and absorption near the edge was often only half the measured."}, "notes": ["The remaining notes are on the crystal's structure and ground state.", "The gap in r²SCAN is typically 20 to 30% too narrow, by our tests."], "values": {"refractive_index_at_long_wavelengths": 1.7, "electronic_permittivity": 2.88, "refractive_index_at_589_nm": 1.71, "refractive_index_at_589_nm_by_polarisation": {"across c": 1.72, "along c": 1.71}, "birefringence_at_long_wavelengths": 0.002, "birefringence_at_589_nm": 0.002, "abbe_number": 62, "onset_of_direct_absorption_at_1_per_μm_eV": 6.19, "onset_above_band_gap_eV": 0.49, "onset_of_direct_absorption_at_10_per_μm_eV": 7.13, "direct_absorption_at_589_nm_per_μm": 0, "efficiency_of_an_ideal_solar_cell_0.5_μm_thick_by_direct_absorption_percent": 0.0}, "structure": {"cell": {"a": 12.474, "c": 9.245}, "sites": [["Sr", "3a", 0, 0, 0], ["Sr", "18f", 0.0349, 0.4643, 0.3068], ["Sn", "3b", 0, 0, 0.5], ["B", "18f", 0.0561, 0.1953, 0.2453], ["O", "18f", 0.0047, 0.2609, 0.191], ["O", "18f", 0.0294, 0.1559, 0.3903], ["O", "18f", 0.0363, 0.8644, 0.1684]], "relaxed_in": "r²SCAN", "starting_structure": "a calculated one from the Materials Cloud three-dimensional crystals database, as copied in the data set Massive Atomic Diversity"}, "ground_state": {"method": "r²SCAN", "program": "dft", "energy_above_hull_meV_per_atom": 0, "magnetic_order": "none"}, "notes_on_the_results": {"notes": ["Every transition is moved up by 1.13 eV, which makes the least direct gap 5.76 eV, as in HSE06. The band gap in HSE06 is 5.70 eV, and without phonons nothing is absorbed between the two.", "The transition across r²SCAN's least direct gap, at Γ, is forbidden or nearly so: its Kane energy 2|p|²/m is under 0.01 eV. The first transition at that point whose mean Kane energy is 1 eV or more lies 0.59 eV higher.", "Direct absorption that is under 1 per μm, but can still matter in a thick piece, begins at the least direct gap of 5.76 eV.", "Some polarisation reaches 1 per μm at 6.07 eV, and at 6.25 eV all of them do, a spread of 0.18 eV. By axis, it is first reached at 6.25 eV across c and 6.07 eV along c.", "Up to 13 eV, the mean ε₂, smoothed, has a peak of 3.7 at 9.8 eV.", "The onsets share the error of HSE06's gap. In our tests on crystals other than halides to which it gave 4 to 6 eV, HSE06 missed 14 measured band gaps by 0.4 eV on average, nearly always too narrow, and 28 edges of absorption by as much, either way."]}, "run_times": {"this_property": ["HSE06 single point with band energies (32 atoms, 3×3×3 k-mesh, bands at 1 k-point): 32 s on 16 vCPUs (AMD EPYC).", "r²SCAN single point with independent-particle optics, 2 runs (32 atoms, 54 k-points): 14 s (1 k-point for the optics, 94 empty bands) and 6.2 min (126 empty bands) on 16 vCPUs (AMD EPYC).", "Together these used 1.9 vCPU-hours."]}}